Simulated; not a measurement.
{"material": "amorphous La₈₁Ti₁₉ oxide", "family": "amorphous high-κ oxides", "design": {"base": "La", "second": "Ti", "second_percent": 19, "third": null, "third_percent": 0, "fourth": null, "fourth_percent": 0, "nitrogen": 0}, "nominal_atomic_percent": {"La": 31.21, "O": 61.46, "Ti": 7.32}, "method": "The learned potential PET-MAD-S 1.6 cooled 6 melts of about 102 atoms (starting temperature 3500 to 4000 K) at 78 to 88 K/ps, with its pressure corrected to DFT's, to 45% of their starting temperature, and then to 300 K in a few ps. r²SCAN+rVV10 then relaxed each glass's atoms and volume at 0 K. Springs kept the hot anions from pairing. So fast a quench leaves more disorder than a real glass has, and the composition may really crystallise or unmix. VASP then calculated the cells in r²SCAN+rVV10 at one k-point, without spin. A cell counts as relaxed if no force is over 0.15 eV/Å. A learned potential proposes how the ions follow a strain or a field, and directions in which it slides are pinned. That can leave one cell's modulus a fifth too high. The moduli are Voigt's averages, an upper bound. Neighbours are counted within 1.32 times the cation's usual distance to its three nearest anions, and their means are over the cations. The mean bond length averages each kind of bond's median. The formation energy is from the elements' crystals and molecules, whose runs had their own cutoff and k-meshes, with no correction. The electrons' responses are plain r²SCAN's. The spectrum is of independent electrons on a finer mesh, with the empty bands raised by HSE06's shift. Tauc's line is fitted where α is 30,000 to 200,000 per cm, and no gap is given where it ends well below the cells' lowest transitions. The index is at 633 nm, from ε∞ in a finite field, with that spectrum's dispersion.", "check_against_measurements": {"summary": "Against measurements on dense films and bulk glasses of oxides and oxynitrides, this method's mean error, and its root-mean-square error in a change, were: density 1% low and 5% (45 cases); Young's modulus 18% low and 21% (29 cases); index 1% high and 3% (34 cases); dielectric constant κ 3% low and 37% (76 cases); Tauc gap 13% low and 23% (31 cases, and 1 with no value). Over amorphous materials of all sorts, they were 1% high and 2% for 50 bond lengths, and 1% high and 13% for 53 coordination numbers. No formation energy or thermal conductivity was compared.", "properties": {"density": {"bar": "met", "least_change_taken_as_resolved": "12%"}, "Young's modulus": {"bar": "missed, with an error in a change of 21% (23% among films), against a bar of 11% and 64% for predicting no change", "least_change_taken_as_resolved": "26%"}, "refractive index": {"bar": "missed, with an error in a change of 4.1% among films, against a bar of 3.5% and 19% for predicting no change", "least_change_taken_as_resolved": "7%"}, "dielectric constant κ": {"bar": "missed, with an error in a change of 37% (45% among films), against a bar of 15% and 90% for predicting no change", "least_change_taken_as_resolved": "57%"}, "Tauc gap": {"bar": "missed, with an error in a change of 23%, against a bar of 9% and 39% for predicting no change", "least_change_taken_as_resolved": "26%"}, "mean bond length": {"bar": "missed, with an error in a change of 2.7% among films, against a bar of 2% and 22% for predicting no change", "least_change_taken_as_resolved": "4%"}, "mean coordination number": {"bar": "missed, with an error in a change of 13% (15% among films), against a bar of 10% and 69% for predicting no change", "least_change_taken_as_resolved": "17%"}}}, "known_limit": "In the comparison with measurements, five of nine films with much La or Zr had a calculated κ of 1.6 to 1.8 times the measured one, though two of LaLuO₃ had a third too little. So a rise in κ that comes from adding either may not be real.", "density_g_per_cm3": {"mean": 5.905, "standard_error": 0.043, "cells": 6}, "youngs_modulus_gpa": {"mean": 79.871, "standard_error": 2.283, "cells": 6}, "refractive_index": {"mean": 2.095, "standard_error": 0.011, "cells": 4}, "static_dielectric_constant": {"mean": 24.577, "standard_error": 1.536, "cells": 4}, "tauc_gap_ev": {"mean": 4.681, "standard_error": 0.071, "cells": 4}, "mean_coordination": {"mean": 6.43, "standard_error": 0.071, "cells": 6}, "mean_bond_length_angstrom": {"mean": 2.391, "standard_error": 0.005, "cells": 6}, "formation_energy_ev_per_atom": {"mean": -3.651, "standard_error": 0.004, "cells": 6}, "reuss_lower_bound_on_youngs_modulus_gpa": 72.751, "neighbours": {"La": {"O": {"number": 6.807, "median_distance_angstrom": 2.476}}, "O": {"La": {"number": 3.458, "median_distance_angstrom": 2.476}, "Ti": {"number": 0.574, "median_distance_angstrom": 1.878}}, "Ti": {"O": {"number": 4.822, "median_distance_angstrom": 1.878}}}, "spectrum": {"note": "Near and below the gap it includes the defect states that so fast a quench leaves.", "photon_energy_ev": [3.7, 4.2, 4.7, 5.2, 5.7, 6.2, 6.7, 7.2, 7.7], "epsilon_2": [0.0, 0.0, 0.013, 0.402, 1.357, 2.466, 3.862, 5.126, 5.195]}, "notes_on_the_results": {"remarks": ["HSE06's highest filled and lowest empty levels at Γ, which may be a defect's, lie 4.94, 4.73, 4.48, 4.65 eV apart in the cells. It puts the six levels on each side of the gap 1.15 eV further apart, on average, than r²SCAN does.", "Tauc's line is fitted to the cells' mean r²SCAN spectrum of independent electrons, raised by that much, where α is 30,000 to 200,000 cm⁻¹. α first reaches 10,000 cm⁻¹ at 4.95 eV and 100,000 cm⁻¹ at 5.55 eV.", "The cells' own indices are 2.077, 2.081, 2.125, 2.098, and those cells' mean density is 5.864 g/cm³."]}, "run_times": ["melt and quench on the learned potential PET-MAD-S 1.6 (with VASP's single points, to correct its pressure), 6 runs (101 to 104 atoms): 5,609 to 8,663 s each on 4 vCPUs (AMD EPYC, Intel Xeon).", "r²SCAN+rVV10 relaxation in VASP, 6 runs (101 to 104 atoms): 966 to 4,099 s each on 16 vCPUs (AMD EPYC, Intel Xeon).", "r²SCAN response to a field in VASP, 4 runs (101 to 104 atoms): 4,170 to 6,580 s each on 16 vCPUs (AMD EPYC).", "r²SCAN+rVV10 force constants in VASP, 4 runs (101 to 104 atoms): 2,135 to 3,058 s each on 16 vCPUs (AMD EPYC).", "r²SCAN+rVV10 elastic constants in VASP, 6 runs (101 to 104 atoms): 2,058 to 6,061 s each on 16 vCPUs (AMD EPYC, Intel Xeon).", "HSE06 levels in VASP, 4 runs (101 to 104 atoms): 477 to 770 s each on 16 vCPUs (AMD EPYC, Intel Xeon).", "r²SCAN optical spectrum in VASP, 4 runs (101 to 104 atoms): 1,287 to 2,253 s each on 16 vCPUs (AMD EPYC, Intel Xeon).", "r²SCAN response to a field in VASP (again, by damped steps, as the Born charges had missed their sum rule) (104 atoms): 5,943 s on 16 vCPUs (AMD EPYC)."]}